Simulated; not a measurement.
{"formula": "SrCa3O4", "space_group": "Pm-3m", "property": "effective masses", "method": {"name": "r²SCAN without spin–orbit coupling or phonons, as the bare bands' conductivity masses, averaged over each edge's carriers at 300 K", "program": "The DFT code and BoltzTraP2 26.3.1", "known_error": "In our tests against HSE06 with spin–orbit coupling, r²SCAN's mean masses were 8% off for the electrons of 12 semiconductors and 13% off for the holes of nine, which were mostly too light."}, "notes": ["The distance to the next band is the least at one k-point, among the states within 0.1 eV of the edge.", "Spin–orbit coupling splits a degenerate valence top, and in our tests on nine cubic crystals made the holes' density-of-states mass 1.8 times lighter.", "The remaining notes are on the crystal's structure and ground state.", "The gap in r²SCAN is typically 20 to 30% too narrow, by our tests."], "values": {"electron_mass_mₑ": 0.57, "electron_density_of_states_mass_mₑ": 1.3, "effective_density_of_conduction_states_at_300_K_per_cm3": 3.8e+19, "conduction_bottom_at": "Γ", "distance_to_the_next_conduction_band_eV": 0.0, "hole_mass_mₑ": 1.3, "hole_density_of_states_mass_mₑ": 4.5, "effective_density_of_valence_states_at_300_K_per_cm3": 2.4e+20, "valence_top_at": "Γ", "distance_to_the_next_valence_band_eV": 0.0}, "structure": {"cell": {"a": 4.901}, "sites": [["Sr", "1a", 0, 0, 0], ["Ca", "3c", 0, 0.5, 0.5], ["O", "1b", 0.5, 0.5, 0.5], ["O", "3d", 0.5, 0, 0]], "relaxed_in": "r²SCAN", "starting_structure": "a calculated one from the Materials Project"}, "ground_state": {"method": "r²SCAN", "program": "dft", "energy_above_hull_meV_per_atom": 45, "magnetic_order": "none"}, "notes_on_the_results": {"notes": ["Three bands meet at the conduction bottom.", "Three bands meet at the valence top."]}, "run_times": {"this_property": ["r²SCAN single point with band energies, 5 runs (8 atoms, 5×5×5 k-mesh): from 5 s (bands at 28 k-points) to 11 s (bands at 116 k-points) on 4 vCPUs (Intel Xeon), summing to 39 s.", "r²SCAN single point with band energies, 2 runs (8 atoms, 5×5×5 k-mesh, bands at 320 k-points): 6 s each on 16 vCPUs (AMD EPYC).", "BoltzTraP2, band interpolation and Boltzmann transport (8 atoms, 9 bands, 575 irreducible k-points): 25 s on 4 vCPUs (AMD EPYC).", "Together these used 7.5 vCPU-minutes."]}}